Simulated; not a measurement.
{"formula": "BaPd6Sb4", "space_group": "P-6m2", "property": "electric field gradients and quadrupole couplings", "method": {"name": "r²SCAN", "program": "our DFT code", "known_error": "In our tests on 74 crystals, 83 quadrupole couplings of various elements lay typically 10% from the measured ones, and within 25% four times in five, though small ones can be far off."}, "notes": ["The gradients are for atoms at rest. Vzz is the tensor's principal value of largest size. A coupling is the size of eQVzz/h, for the isotope's tabulated quadrupole moment Q (Stone, IAEA, INDC(NDS)-0833, 2021). A site's number counts its element's sites in the structure's order.", "Spin–orbit coupling is left out, which can move the gradients at and beside Sb. In our tests it moved some heavy elements' by next to nothing, and Bi's in Bi₂Se₃ by over half."], "caution": "Some of these results are doubtful; see the notes after them.", "structure": {"cell": {"a": 7.707, "c": 4.35}, "sites": [["Ba", "1a", 0, 0, 0], ["Pd", "3j", 0.5403, 0.4597, 0], ["Pd", "3k", 0.2072, 0.7928, 0.5], ["Sb", "1c", "1/3", "2/3", 0], ["Sb", "3k", 0.8067, 0.1933, 0.5]], "relaxed_in": "r²SCAN", "starting_structure": "a calculated one from the Alexandria database"}, "values": {"sites": {"Ba": {"Vzz_1e21_V_per_m2": -3.08, "asymmetry": 0.0, "isotope": "137Ba", "quadrupole_coupling_size_MHz": 17.6, "highest_NQR_line_MHz": 8.8}, "Pd1": {"Vzz_1e21_V_per_m2": 4.84, "asymmetry": 0.29, "isotope": "105Pd", "quadrupole_coupling_size_MHz": 77.2, "highest_NQR_line_MHz": 22.8}, "Pd2": {"Vzz_1e21_V_per_m2": -2.42, "asymmetry": 0.43, "isotope": "105Pd", "quadrupole_coupling_size_MHz": 38.7, "highest_NQR_line_MHz": 11.2}, "Sb1": {"Vzz_1e21_V_per_m2": -3.99, "asymmetry": 0.0, "Vzz_axis": "along c", "isotope": "121Sb", "quadrupole_coupling_size_MHz": 52.4, "highest_NQR_line_MHz": 15.7}, "Sb2": {"Vzz_1e21_V_per_m2": 6.54, "asymmetry": 0.3, "Vzz_axis": "at right angles to c", "isotope": "121Sb", "quadrupole_coupling_size_MHz": 85.9, "highest_NQR_line_MHz": 25.3}}}, "ground_state": {"method": "r²SCAN", "program": "our DFT code", "energy_above_hull_meV_per_atom": 73, "magnetic_order": "none"}, "notes_on_the_results": {"notes": ["At Sb1, a coarser mesh of k-points changes the gradient by 9%.", "At Sb2, a coarser mesh of k-points changes the gradient by 12%.", "By Löwdin's projections, Sb1's p orbital along the axis of Vzz holds 1.19 electrons, and the two across it 1.14 each on average; Sb2's p orbital along the axis of Vzz holds 1.05 electrons, and the two across it 1.15 each on average. These counts move charge from anions to cations, so they compare only between sites with like neighbours, and to about 0.03 electron. In our tests an imbalance of under 0.2 electron followed the gradient poorly.", "The gradient at Pd1 and Pd2 is what is left of large parts that cancel. In our repeats of gradients over 0.3 × 10²¹ V/m² that passed our other checks, our DFT code's and VASP's sizes differed by over a quarter at 3 of 36 sites of Pd and 12 of 55 of Pt.", "At Ba, Pd1 and Pd2, a coarser mesh of k-points may change the gradient by up to a quarter, or by 0.04 × 10²¹ V/m² where it is small."]}, "run_times": {"this_property": ["Our DFT code, r²SCAN single point with electric field gradients (11 atoms, 1,215 k-points): 32 s on 16 vCPUs (Intel Xeon).", "Our DFT code, r²SCAN single point with electric field gradients (11 atoms, 588 k-points): 56 s on 4 vCPUs (Intel Xeon).", "Our DFT code, r²SCAN single point (11 atoms, 588 k-points): 75 s on 4 vCPUs (Intel Xeon).", "Together these used 17 vCPU-minutes."]}}